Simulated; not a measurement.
{"formula": "ScCu5Sn2", "space_group": "P4/mmm", "property": "optical response and colour of a metal", "method": {"name": "r²SCAN", "program": "dft", "known_error": "In our tests on 21 metals, its reflectance near 633 nm missed the measured one by 4 percentage points in the median, but by 19 to 28 in copper, TiN and AuAl₂, and in an earlier test by 38 in VN."}, "notes": ["The spectrum is that of independent particles, without local fields or spin–orbit coupling. The free electrons' damping isn't calculated, but taken as 0.1 eV. The transitions between bands are smeared by 0.1 eV, and their lifetimes, which would smooth peaks and dips, are left out.", "A reflectance is a flat surface's at normal incidence, and the colour is that of its mirror reflection in daylight. They and ε are means over polarisations. The film is free-standing and has that mean ε, and the sunlight is AM1.5G. The sphere is far smaller than the wavelength, and a value for a range is a mean over photon energy.", "r²SCAN puts the filled d bands of Cu too high, so any transitions from them begin too low, in a true metal by some tenths of an eV.", "The lowest plasmon is taken as the first energy at which ε₁ rises through zero with an ε₂ under 2, or under 5 if that zero is sharp. The strongest peak of energy loss can lie far higher. Over 8 eV ε₁ often grazes zero, so the plasmon can be many eV wide, and another zero could have counted. Its energy hasn't been tested against measurement.", "The remaining notes are on the crystal's structure and ground state.", "r²SCAN puts grey tin, the reference for Sn, about 0.1 eV per atom too far below white tin, the metal (against the real difference in Mehl et al., arXiv:2010.07168). So a metal's formation energy can be about 0.1 eV too high for each Sn atom, as our fit to measured intermetallics also finds, with a wide scatter. That changes its energy above the hull only where elemental Sn is a competing phase."], "values": {"unscreened_plasma_energy_of_free_electrons_eV": 4.83, "least_unscreened_plasma_energy_over_polarisations_eV": 4.5, "polarisation_of_plasmon_and_onset": "none, as they are those of the mean ε", "lowest_plasmon_eV": 13.76, "interband_onset_eV": null, "reflectance_percent": {"450 nm": 55, "550 nm": 60, "633 nm": 61, "650 nm": 62}, "permittivity_at_633_nm": {"ε1": -9.0, "ε2": 23}, "interband_ε2": {"0.5 eV": 55, "0.75 eV": 34, "1 eV": 28, "1.25 eV": 35, "1.5 eV": 42, "2 eV": 21, "3 eV": 13, "5 eV": 7.3}, "plasmonic_quality_−ε1/ε2_at_633_nm": 0.4, "colour_CIELAB": {"L*": 82, "a*": -2, "b*": 4, "C*": 5}, "sunlight_absorbed_by_an_opaque_piece_percent": 37, "daylight_through_a_10_nm_film_percent": 21, "width_of_hyperbolic_range_eV": 0.0, "absorption_of_a_small_sphere_in_water_um2_per_um3": {"400 to 700 nm": 15, "700 to 1350 nm": 4.1}, "mean_interband_ε2_from_800_to_2500_nm": 36}, "structure": {"cell": {"a": 4.267, "c": 6.727}, "sites": [["Sc", "1a", 0, 0, 0], ["Cu", "1d", 0.5, 0.5, 0.5], ["Cu", "4i", 0, 0.5, 0.2728], ["Sn", "1b", 0, 0, 0.5], ["Sn", "1c", 0.5, 0.5, 0]], "relaxed_in": "r²SCAN", "starting_structure": "a calculated one from the Open Quantum Materials Database"}, "ground_state": {"method": "r²SCAN", "program": "dft", "energy_above_hull_meV_per_atom": 125, "magnetic_order": "none"}, "notes_on_the_results": {"notes": ["The free electrons' plasma energy is 4.83 eV (5.0 across c and 4.5 along c). The mean ε₁ first rises through zero at 1.00 eV, but with an ε₂ of 30 that is too damped to count as a plasmon. The lowest zero that is sharp, or has little loss, is the plasmon at 13.76 eV.", "Up to 8 eV, the mean ε₂ of the transitions between bands has local peaks of 57 at 0.4 eV and 43 at 1.5 eV. It is already over 1 at 0.3 eV, the lowest energy that is looked at, so no onset is given. A clear window, in which it stays under 1 just above the plasmon, is looked for only where the plasmon lies under 5 eV.", "At 633 nm, by axis, ε is −2.4 + 18i across c and −22 + 32i along c. Depending on the polarisation, it reflects 55% across c and 75% along c, a contrast of 20 points.", "The absorption of a small sphere of it in water has no strong, clear peak between 0.5 and 5 eV, but rises to 72 μm² per μm³ by 5 eV. The sphere's plasmon needs ε₁ near −3.5 and a small ε₂.", "From 0.75 eV to 1.30 eV, ε₁ is negative for one polarisation and positive for another, and that is the widest of several such stretches. But to count as hyperbolic it has to be larger in size than ε₂ in both, and no such range is 0.05 eV wide. Within that stretch it comes nearest at 0.90 eV, where ε is −19 + 36i across c and 15 + 28i along c."]}, "run_times": {"this_property": ["r²SCAN single point with independent-particle optics (8 atoms, 490 k-points, 245-point k-mesh for the optics, 113 bands, k·p interpolation between the k-points): 47 s on 4 vCPUs (AMD EPYC)."]}}